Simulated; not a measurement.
{"series": "the step H in the O vacancy + H on a nearby anion → the vacancy + H₂, in a cell of charge +2, at the O vacancy of amorphous InGaZn₄O₇ in a stack of amorphous HfO₂ on amorphous InGaZn₄O₇, by its depth at interface 2, amorphous InGaZn₄O₇ over amorphous HfO₂", "what_changes": "its depth, and with it the local bonds and strain, which differ from site to site", "about": "These values are gathered from the members' own records, and the series may have further members that aren't given here. A pair of members is compared in the methods that have both. The methods disagree on it if two put it in opposite orders, each by more than any stated margin, and it's otherwise too close to tell if one is within that margin. Signs are counted likewise. A percentage is null where the mean size is within the margin. Agreement between methods doesn't show that they're right.", "quantities": [{"quantity": "the barrier from the start, in eV", "methods_and_checks": ["Plane-wave PAW DFT, with waves that fade out about a cutoff of 510 eV and end at 561, the one k-point (¼, ¼, ¼) and 0.01 eV of Gaussian smearing. A learned potential proposed each route, and r²SCAN and HSE06 each relaxed its ends and its elastic band, unless a member's note says otherwise. The other hybrids are single points on HSE06's path, and the other functionals on r²SCAN's. Each member has its own lowest route, so the partner atoms can differ, as well as what the series changes. A route has a start and an end. Each is this route's own local minimum, with the reactants or the products side by side, and their lowest form can lie well under it. Against 10 measured activation energies of H₂'s reaction with dangling bonds and of the H's loss, with zero-point terms, HSE06 was 0.35 eV off on average (16% of their size). That missed our marks, but beat predicting no change between like cases. The others' mean misses were: HISS 0.36 eV (17%), r²SCAN 0.39 eV (18%). At the Si and Ge of a channel, its barriers counted from H₂ in the gas were on average 0.33 eV too low (21%), and its energies to free an H atom 0.48 eV too high (18%). Some of the measured barriers count from H₂ dissolved in the oxide, which could move that first error by 0.1 eV (6%) either way. Those are all in Si, SiGe, SiC or SiO₂, and no other material's, passivant's or step's energy was checked."], "members": [{"member": "at a depth of 0.9 Å (O257, which was bonded to two Zn, one Hf and one In)", "note": "In HSE06 and r²SCAN the end's H₂ is stretched, so it is bound to the site and not free. In HSE06 and r²SCAN the program warned that an end may lie above its minimum, which would make the barrier from it too low. In HSE06 and r²SCAN the end lies under 0.03 eV below the top, and so is hardly a minimum. In HSE06 the path from the end has to climb at least 0.38 eV out of a well past the top, which is more than its barrier. So no rate is given that way. In HSE06 the path passes a well of at least 0.38 eV, so it is more than one step, and only one of its tops was climbed. In HSE06 the path dips at least 0.38 eV under its start on that side of the top, so the barrier from that dip is higher. In r²SCAN the path from the end has to climb at least 0.36 eV out of a well past the top, which is more than its barrier. So no rate is given that way. In r²SCAN the path passes a well of at least 0.36 eV, so it is more than one step, and only one of its tops was climbed. In r²SCAN the path dips at least 0.36 eV under its start on that side of the top, so the barrier from that dip is higher. The two paths differ in whether Zn41–O222 changes, so some of the functionals' spread may come from that.", "HSE06": 2.27, "HISS": 2.26, "r²SCAN": 2.17}, {"member": "at a depth of 2.0 Å (O249, which was bonded to two Zn, one Ga and one In)", "note": "In HSE06 and r²SCAN the end's H₂ is stretched, so it is bound to the site and not free.", "HSE06": 1.8, "HISS": 1.84, "r²SCAN": 1.69}, {"member": "at a depth of 2.9 Å (O193, which was bonded to three Zn and one Ga)", "note": "In r²SCAN another route's start, with the reactants placed otherwise, lies 0.18 eV under this one's, so the barrier from there is that much higher.", "HSE06": 0.83, "HISS": 0.95, "r²SCAN": 0.7}, {"member": "at a depth of 6.6 Å (O102, which was bonded to two Zn, one Ga and one In)", "note": "The two paths differ in whether Ga3–O67 changes, so some of the functionals' spread may come from that.", "HSE06": 1.76, "HISS": 1.81, "r²SCAN": 1.65}], "agreement": {"margin": 0.05, "all methods": {"on_each_member's_sign": {"agree": 4, "disagree": 0}, "on_each_pair's_order": {"agree": 5, "disagree": 0, "too_close_to_tell": 1}}, "HISS against HSE06": {"on_each_member's_sign": {"agree": 4, "disagree": 0}, "on_each_pair's_order": {"agree": 5, "disagree": 0, "too_close_to_tell": 1}, "mean_difference": 0.05, "mean_absolute_difference_as_percent_of_the_mean_size": 3.3, "mean_absolute_difference_in_changes_between_members_as_percent_of_their_mean_size": 9.2}, "r²SCAN against HSE06": {"on_each_member's_sign": {"agree": 4, "disagree": 0}, "on_each_pair's_order": {"agree": 5, "disagree": 0, "too_close_to_tell": 1}, "mean_difference": -0.113, "mean_absolute_difference_as_percent_of_the_mean_size": 6.8, "mean_absolute_difference_in_changes_between_members_as_percent_of_their_mean_size": 2.1}}}, {"quantity": "the reverse barrier, in eV", "methods_and_checks": ["Plane-wave PAW DFT, with waves that fade out about a cutoff of 510 eV and end at 561, the one k-point (¼, ¼, ¼) and 0.01 eV of Gaussian smearing. A learned potential proposed each route, and r²SCAN and HSE06 each relaxed its ends and its elastic band, unless a member's note says otherwise. The other hybrids are single points on HSE06's path, and the other functionals on r²SCAN's. Each member has its own lowest route, so the partner atoms can differ, as well as what the series changes. A route has a start and an end. Each is this route's own local minimum, with the reactants or the products side by side, and their lowest form can lie well under it. Against 10 measured activation energies of H₂'s reaction with dangling bonds and of the H's loss, with zero-point terms, HSE06 was 0.35 eV off on average (16% of their size). That missed our marks, but beat predicting no change between like cases. The others' mean misses were: HISS 0.36 eV (17%), r²SCAN 0.39 eV (18%). At the Si and Ge of a channel, its barriers counted from H₂ in the gas were on average 0.33 eV too low (21%), and its energies to free an H atom 0.48 eV too high (18%). Some of the measured barriers count from H₂ dissolved in the oxide, which could move that first error by 0.1 eV (6%) either way. Those are all in Si, SiGe, SiC or SiO₂, and no other material's, passivant's or step's energy was checked."], "members": [{"member": "at a depth of 0.9 Å (O257, which was bonded to two Zn, one Hf and one In)", "note": "In HSE06 and r²SCAN the end's H₂ is stretched, so it is bound to the site and not free. In HSE06 and r²SCAN the program warned that an end may lie above its minimum, which would make the barrier from it too low. In HSE06 and r²SCAN the end lies under 0.03 eV below the top, and so is hardly a minimum. In HSE06 the path from the end has to climb at least 0.38 eV out of a well past the top, which is more than its barrier. So no rate is given that way. In HSE06 the path passes a well of at least 0.38 eV, so it is more than one step, and only one of its tops was climbed. In HSE06 the path dips at least 0.38 eV under its start on that side of the top, so the barrier from that dip is higher. In r²SCAN the path from the end has to climb at least 0.36 eV out of a well past the top, which is more than its barrier. So no rate is given that way. In r²SCAN the path passes a well of at least 0.36 eV, so it is more than one step, and only one of its tops was climbed. In r²SCAN the path dips at least 0.36 eV under its start on that side of the top, so the barrier from that dip is higher. The two paths differ in whether Zn41–O222 changes, so some of the functionals' spread may come from that.", "HSE06": 0.02, "HISS": 0.0, "r²SCAN": 0.03}, {"member": "at a depth of 2.0 Å (O249, which was bonded to two Zn, one Ga and one In)", "note": "In HSE06 and r²SCAN the end's H₂ is stretched, so it is bound to the site and not free.", "HSE06": 0.72, "HISS": 0.77, "r²SCAN": 0.72}, {"member": "at a depth of 2.9 Å (O193, which was bonded to three Zn and one Ga)", "note": "In r²SCAN another route's start, with the reactants placed otherwise, lies 0.18 eV under this one's, so the barrier from there is that much higher.", "HSE06": 0.09, "HISS": 0.13, "r²SCAN": 0.09}, {"member": "at a depth of 6.6 Å (O102, which was bonded to two Zn, one Ga and one In)", "note": "The two paths differ in whether Ga3–O67 changes, so some of the functionals' spread may come from that.", "r²SCAN": 0.9}]}, {"quantity": "the reaction energy, in eV", "methods_and_checks": ["Plane-wave PAW DFT, with waves that fade out about a cutoff of 510 eV and end at 561, the one k-point (¼, ¼, ¼) and 0.01 eV of Gaussian smearing. A learned potential proposed each route, and r²SCAN and HSE06 each relaxed its ends and its elastic band, unless a member's note says otherwise. The other hybrids are single points on HSE06's path, and the other functionals on r²SCAN's. Each member has its own lowest route, so the partner atoms can differ, as well as what the series changes. A route has a start and an end. Each is this route's own local minimum, with the reactants or the products side by side, and their lowest form can lie well under it. Against 10 measured activation energies of H₂'s reaction with dangling bonds and of the H's loss, with zero-point terms, HSE06 was 0.35 eV off on average (16% of their size). That missed our marks, but beat predicting no change between like cases. The others' mean misses were: HISS 0.36 eV (17%), r²SCAN 0.39 eV (18%). At the Si and Ge of a channel, its barriers counted from H₂ in the gas were on average 0.33 eV too low (21%), and its energies to free an H atom 0.48 eV too high (18%). Some of the measured barriers count from H₂ dissolved in the oxide, which could move that first error by 0.1 eV (6%) either way. Those are all in Si, SiGe, SiC or SiO₂, and no other material's, passivant's or step's energy was checked."], "members": [{"member": "at a depth of 0.9 Å (O257, which was bonded to two Zn, one Hf and one In)", "note": "In HSE06 and r²SCAN the end's H₂ is stretched, so it is bound to the site and not free. In HSE06 and r²SCAN the program warned that an end may lie above its minimum, which would make the barrier from it too low. In HSE06 and r²SCAN the end lies under 0.03 eV below the top, and so is hardly a minimum. In HSE06 the path from the end has to climb at least 0.38 eV out of a well past the top, which is more than its barrier. So no rate is given that way. In HSE06 the path passes a well of at least 0.38 eV, so it is more than one step, and only one of its tops was climbed. In HSE06 the path dips at least 0.38 eV under its start on that side of the top, so the barrier from that dip is higher. In r²SCAN the path from the end has to climb at least 0.36 eV out of a well past the top, which is more than its barrier. So no rate is given that way. In r²SCAN the path passes a well of at least 0.36 eV, so it is more than one step, and only one of its tops was climbed. In r²SCAN the path dips at least 0.36 eV under its start on that side of the top, so the barrier from that dip is higher. The two paths differ in whether Zn41–O222 changes, so some of the functionals' spread may come from that.", "HSE06": 2.26, "HISS": 2.26, "r²SCAN": 2.15}, {"member": "at a depth of 2.0 Å (O249, which was bonded to two Zn, one Ga and one In)", "note": "In HSE06 and r²SCAN the end's H₂ is stretched, so it is bound to the site and not free.", "HSE06": 1.07, "HISS": 1.07, "r²SCAN": 0.97}, {"member": "at a depth of 2.9 Å (O193, which was bonded to three Zn and one Ga)", "note": "In r²SCAN another route's start, with the reactants placed otherwise, lies 0.18 eV under this one's, so the barrier from there is that much higher.", "HSE06": 0.74, "HISS": 0.82, "r²SCAN": 0.61}, {"member": "at a depth of 6.6 Å (O102, which was bonded to two Zn, one Ga and one In)", "note": "The two paths differ in whether Ga3–O67 changes, so some of the functionals' spread may come from that.", "HSE06": 0.88, "HISS": 0.96, "r²SCAN": 0.74}], "agreement": {"margin": 0.05, "all methods": {"on_each_member's_sign": {"agree": 4, "disagree": 0}, "on_each_pair's_order": {"agree": 6, "disagree": 0}}, "HISS against HSE06": {"on_each_member's_sign": {"agree": 4, "disagree": 0}, "on_each_pair's_order": {"agree": 6, "disagree": 0}, "mean_difference": 0.04, "mean_absolute_difference_as_percent_of_the_mean_size": 3.2, "mean_absolute_difference_in_changes_between_members_as_percent_of_their_mean_size": 6.7}, "r²SCAN against HSE06": {"on_each_member's_sign": {"agree": 4, "disagree": 0}, "on_each_pair's_order": {"agree": 6, "disagree": 0}, "mean_difference": -0.12, "mean_absolute_difference_as_percent_of_the_mean_size": 9.7, "mean_absolute_difference_in_changes_between_members_as_percent_of_their_mean_size": 2.9}}}]}